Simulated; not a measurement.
{"formula": "Ba2Si3", "space_group": "Cmcm", "property": "orbital make-up of the electronic states", "method": {"name": "r²SCAN, with Löwdin's projections of the states", "program": "our DFT code", "known_error": "In our tests on 61 crystals, our DFT code and VASP agreed within 0.05 eV on a centre and 1 point on a share nine times in ten, but another choice of orbitals often changes a share by 10 to 60% of itself, and typically moves a centre by 0.1 eV, or by 0.3 for an early metal's d and 0.7 for a metal's p."}, "notes": ["Our DFT code projects the states on free atoms' orbitals, made orthogonal by Löwdin's method, and our own script averages over energy, so counts and shares are approximate.", "A shell's centre is the mean energy of the middle 80% of its filled states, over all its element's atoms, and its marks are the means around their 10% and 90% points. Its count includes its share of the bonds, so a formally empty shell has one too.", "Energies are from the Fermi level, and states are counted down to −17 eV. A shell may have gaps between its marks, so its centre is a mean and needn't be a level. Weight in a distant band can pull a mark far out, and the centre too.", "Densities of states are of both spins, and are converged to about 5%, except beside narrow peaks and in dips. Those at the Fermi level are averaged over about 0.1 eV, so beside a steep edge they take in its tail.", "The rest of the states lies in shells that aren't named, such as most elements' outer s, or in no orbital, as between the atoms. Most metals' empty p shells aren't projected on, so their neighbours' counts and shares take in part of that weight.", "The empty d shell of Ba is projected on for the shares, and not for the counts.", "The d shell of Ba is wide enough to take in part of the neighbours' states, so its weight at the Fermi level can be too high.", "These states are calculated without spin–orbit coupling, which would split Ba 5p."], "values": {"filled_shells": {"Ba 5p": {"electrons_per_atom": 6.0, "centre_eV": -14.0, "lower_mark_eV": -14.5, "upper_mark_eV": -13.1}, "Si 3p": {"electrons_per_atom": 3.4, "centre_eV": -3.32, "lower_mark_eV": -8.5, "upper_mark_eV": -1.0}}, "states_at_the_fermi_level_per_eV_per_atom": 0.39, "mean_states_per_eV_per_atom_in_ranges_from_the_fermi_level": {"−1.5 to 0 eV": 0.36, "−0.3 to 0 eV": 0.36, "0 to 0.3 eV": 0.55, "0 to 1.5 eV": 0.58}, "shares_at_the_fermi_level_percent": {"Ba 5d": 47, "Si 3p": 32, "the rest": 21}, "states_at_the_fermi_level_per_eV_per_atom_of_its_element": {"Ba 5d": 0.46, "Si 3p": 0.21}}, "structure": {"cell": {"a": 5.125, "b": 26.186, "c": 4.101}, "sites": [["Ba", "4c", 0, 0.0693, 0.25], ["Ba", "4c", 0, 0.7989, 0.25], ["Si", "4c", 0, 0.3862, 0.25], ["Si", "4c", 0, 0.4776, 0.25], ["Si", "4c", 0, 0.6633, 0.25]], "relaxed_in": "r²SCAN", "starting_structure": "a calculated one from the Alexandria database"}, "ground_state": {"method": "r²SCAN", "program": "our DFT code", "energy_above_hull_meV_per_atom": 24, "magnetic_order": "none"}, "notes_on_the_results": {"notes": ["Within 1.5 eV of the Fermi level the density of states, per eV and atom and averaged over about 0.1 eV, is highest (0.71) at +1.10 eV. Within 1.5 eV of the Fermi level it is lowest (0.24) at −1.40 eV."]}, "run_times": {"this_property": ["Our DFT code, r²SCAN single point with density of states, 2 runs (10 atoms, 441 k-points, 2,704-point k-mesh for the density of states): 28 to 60 s each on 16 vCPUs.", "Of these, the runs added for the analysis of the shells used 7.5 vCPU-minutes.", "Of these, the runs added for the analysis of the Fermi level used 16 vCPU-minutes."]}}